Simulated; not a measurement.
{"formula": "TlUCl6", "space_group": "C2/m", "property": "electric field gradients and quadrupole couplings", "method": {"name": "r²SCAN+U (U = 1 eV on uranium)", "program": "dft", "known_error": "In our tests on 74 crystals, none a known magnet or with a U, 83 quadrupole couplings lay typically 10% from the measured ones, but small ones can be far off, and in four salts with nearly degenerate d orbitals Fe's Mössbauer splittings were mostly 1.6 to 3 times too large."}, "notes": ["The gradients are for atoms at rest. Vzz is the tensor's principal value of largest size. A coupling is the size of eQVzz/h, for the isotope's tabulated quadrupole moment Q (Stone, IAEA, INDC(NDS)-0833, 2021). A site's number counts its element's sites in the structure's order.", "Spin–orbit coupling is left out, which can move the gradients at and beside Tl and U. In our tests it moved some heavy elements' by next to nothing, and Bi's in Bi₂Se₃ by over half.", "We haven't compared a gradient at Tl with measurement, so the known error doesn't cover it.", "The gradients are those of the magnetic state, whose order, uneven filling of the orbitals or slight distortion can give a site a gradient or an asymmetry that the structure's symmetry forbids. Where it makes a site's atoms differ, the largest is given. An NQR line leaves out the hyperfine field of that order, which would split it.", "The remaining notes are on the crystal's structure and ground state.", "The ground state's moments on uranium are the spins alone, without the orbital moments that spin–orbit coupling brings. The real moments on uranium, and their order, may be quite different, or they may vanish.", "In our tests on UO₂, CeO₂ and CeF₃, the gap in r²SCAN+U was about 1 to 3 eV too narrow (against the measured gaps in Chen and Kaltsoyannis, J. Phys. Chem. C 126, 11426, 2022; Lukens et al., Chemical Science, 2023; and Itoh et al., Journal of Luminescence, 2009).", "With spin–orbit coupling a gap in r²SCAN+U is usually too narrow, so it needn't be nearer the real one than the gap without.", "r²SCAN+U can choose the wrong magnetic order, or give one to a crystal that really has none."], "caution": "The crystal's structure or ground state is in some doubt; see the notes after the results.", "structure": {"cell": {"a": 8.557, "b": 9.199, "c": 6.85, "beta": 109.67}, "sites": [["Tl", "2a", 0, 0, 0], ["U", "2d", 0, 0.5, 0.5], ["Cl", "4i", 0.208, 0, 0.5112], ["Cl", "8j", 0.0882, 0.3082, 0.7819]], "relaxed_in": "r²SCAN+U (U = 1 eV on uranium)", "starting_structure": "a calculated one from the Open Quantum Materials Database"}, "values": {"sites": {"Tl": {"Vzz_1e21_V_per_m2": 5.72, "asymmetry": 0.58}, "U": {"Vzz_1e21_V_per_m2": null}, "Cl1": {"Vzz_1e21_V_per_m2": 4.97, "asymmetry": 0.64, "Vzz_axis": "along a (towards a neighbouring U)", "isotope": "35Cl", "quadrupole_coupling_size_MHz": 9.81, "highest_NQR_line_MHz": 5.23}, "Cl2": {"Vzz_1e21_V_per_m2": 6.04, "asymmetry": 0.39, "Vzz_axis": "towards a neighbouring U", "isotope": "35Cl", "quadrupole_coupling_size_MHz": 11.9, "highest_NQR_line_MHz": 6.12}}}, "ground_state": {"method": "r²SCAN+U", "program": "dft", "energy_above_hull_meV_per_atom": 0, "magnetic_order": "antiferromagnetic"}, "notes_on_the_results": {"notes": ["In 10²¹ V/m², Vzz comes out as −4.19 (asymmetry 0.56) at U. That isn't given as a value, since the f shell may be partly filled, and this calculation can't be relied on for which of its orbitals are filled.", "By Löwdin's projections, Cl1's p orbital along the axis of Vzz holds 1.67 electrons, and the two across it 1.80 each on average; Cl2's p orbital along the axis of Vzz holds 1.67 electrons, and the two across it 1.81 each on average. These counts move charge from anions to cations, so they compare only between sites with like neighbours, and to about 0.03 electron. In our tests an imbalance of under 0.2 electron followed the gradient poorly.", "The remaining notes are on the crystal's structure and ground state.", "The electrons with a U may settle in several states, and this is the lowest that a search found in this cell."]}, "run_times": {"this_property": ["r²SCAN+U single point with electric field gradients (16 atoms, 80 k-points, spin-polarised): 53 s on 16 vCPUs (Intel Xeon).", "r²SCAN+U single point (16 atoms, 80 k-points, spin-polarised): 50 s on 16 vCPUs (Intel Xeon).", "Together these used 27 vCPU-minutes."]}}